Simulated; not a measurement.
{"formula": "Ca2Cu2O5", "space_group": "Pna2_1", "property": "elastic stiffness", "method": {"name": "r²SCAN, from the stresses under strains of about 1% with the atoms relaxed, at 0 K", "program": "dft", "known_error": "In our tests of r²SCAN on semiconductors and insulators without moments, the bulk modulus was typically 6% from the measured one (167 crystals), and the shear modulus 4%, mostly too high (57)."}, "notes": ["The constants are the independent ones, in Voigt's notation, with x along a and y in the plane of a and b.", "The first three moduli are a polycrystal's, as Hill's means of Reuss's and Voigt's bounds, and they give the sound speeds and the Debye temperature. The hydrostatic bulk modulus is a single crystal's, in the limit of zero pressure. The minimum conductivity is Cahill's estimate of what vibrations alone would carry in the same solid fully disordered, at high temperature, and isn't the crystal's.", "An elastically stable crystal can still have unstable vibrations.", "The remaining notes are on the crystal's structure and ground state.", "In our tests on oxides and fluorides of Cu or Ag that is beyond divalent, the gap in r²SCAN was typically 45 to 65% narrower than HSE06's, which may itself be too wide."], "values": {"bulk_modulus_GPa": 70.1, "shear_modulus_GPa": 37.2, "young_modulus_GPa": 94.9, "poisson_ratio": 0.27, "elastically_stable": true, "elastic_constants_GPa": {"C11": 120, "C12": 25.8, "C13": 65.5, "C22": 95.9, "C23": 44.4, "C33": 191, "C44": 22.2, "C55": 63.8, "C66": 26.1}, "density_g_per_cm3": 4.12, "hydrostatic_bulk_modulus_GPa": 64.9, "bulk_modulus_bounds_GPa": [64.9, 75.3], "shear_modulus_bounds_GPa": [34.0, 40.5], "universal_anisotropy_index": 1.1, "bulk_over_shear_modulus": 1.88, "young_moduli_along_x_y_z_GPa": [95.9, 84.4, 145], "linear_compressibilities_along_x_y_z_per_TPa": [5.86, 8.24, 1.31], "longitudinal_sound_speed_km_per_s": 5.39, "transverse_sound_speed_km_per_s": 3.0, "mean_sound_speed_km_per_s": 3.35, "debye_temperature_K": 425, "minimum_lattice_thermal_conductivity_W_per_m_K": 1.2}, "structure": {"cell": {"a": 10.39, "b": 3.522, "c": 12.642}, "sites": [["Ca", "4a", 0.0465, 0.1789, 0], ["Ca", "4a", 0.2044, 0.1748, 0.3339], ["Cu", "4a", 0.0119, 0.356, 0.7167], ["Cu", "4a", 0.2372, 0.1389, 0.6206], ["O", "4a", 0.0584, 0.6747, 0.3476], ["O", "4a", 0.0814, 0.3344, 0.5821], ["O", "4a", 0.1245, 0.3666, 0.1679], ["O", "4a", 0.1671, 0.1567, 0.7556], ["O", "4a", 0.1924, 0.6755, 0.9903]], "relaxed_in": "r²SCAN", "starting_structure": "a calculated one from the Materials Project"}, "ground_state": {"method": "r²SCAN", "program": "dft", "energy_above_hull_meV_per_atom": 14, "magnetic_order": "none"}, "run_times": {"this_property": ["r²SCAN relaxation in a fixed cell for the elastic constants, 7 runs (36 atoms, 48 k-points): from 31 s (1 step) to 1.9 min (5 steps) on 16 vCPUs, summing to 8.5 min."]}}